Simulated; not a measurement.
{"title": "Re dissolved in MoP", "series": ["Guests in MoP, between the sites", "Guests in MoP, on the Mo site", "Re in conducting borides, oxides and phosphides, between the sites", "Re in conducting borides, oxides and phosphides, on a metal's site"], "method": "Plane-wave PAW DFT in our DFT code, in a neutral periodic cell of the ideal crystal, of fixed size, at 0 K, with no zero-point energy or spin–orbit coupling. The learned potential PET-OMat-S 1.0 proposed starting structures, and gives none of the values. r²SCAN relaxed them with quicker settings: a 2×2×2 k-mesh, a smearing of 0.2 eV, coarser grids, larger cores for a host's late metals, and plane waves that fade out around 390 eV. r²SCAN's energies are single points at those structures, on a 5×5×5 mesh (interpolated from a coarser one) with that cutoff at 450 eV and a search for lower electronic and magnetic states, and are extrapolated from a smearing of 0.1 eV to none. PBEsol, RPBE and optB86b-vdW gave single points on the coarse mesh, with spin only where r²SCAN has moments and with those structures stretched to each one's own lattice, and take r²SCAN's correction for the mesh.", "definitions": "A solution energy is that of putting one guest atom in the crystal, and is positive where that costs energy. The guest comes from hexagonal close-packed Re. A removed host atom goes to a reservoir at either of two limits. Each is where the host meets that pure element (body-centred cubic Mo; black P) or, if that comes first, where the other element's vacancies cost nothing. Each method has its own limits, which are named as in r²SCAN. These are outer bounds, which ignore antisites, the host's other compounds and any that the guest would form. A relaxation volume is by how much the defect would swell the crystal at a fixed shape (which the bulk modulus also assumes), from the cell's pressure. The strain energy is roughly what that swelling would take off the solution energy, and hasn't been taken off. A route's highest saddle includes the making of any vacancy, and so is its activation energy in equilibrium, along its easiest direction. Routes and sites that aren't listed aren't compared, and may be lower.", "known_errors": "These solution energies haven't been checked against measurements. Interstitials' barriers in compounds haven't been checked against measurements. In compounds, activation energies were on average 51% off the measured ones, and 9 of 10 were too high. That misses our mark for the values. In tests, a final mesh 1.6 times as dense moved 9 solution energies by 0.03 eV on average (0.9% of their size, and 0.06 eV at most). Cells of twice the size moved 15 solution energies by 0.05 eV on average (1.4% of their size, and 0.19 eV at most). VASP in our DFT code's place moved 9 solution energies by 0.01 eV on average (0.3% of their size, and 0.03 eV at most).", "host": {"name": "MoP", "structure": "WC type", "space_group": "P-6m2 (187)", "r²SCAN lattice constants, Å": [3.236, 3.236, 3.181], "r²SCAN bulk modulus, GPa": 233, "supercell": "128 sites, at least 12.73 Å from their images", "formation energy, eV per atom": {"r²SCAN": -0.71, "PBEsol": -0.76, "RPBE": -0.63, "optB86b-vdW": -0.69}, "r²SCAN mean Bader charges, e": {"Mo": 0.81, "P": -0.81}, "r²SCAN chemical potentials, in eV from the pure elements'": {"Mo-rich": {"Mo": 0.0, "P": -1.41}, "P-rich": {"Mo": -1.41, "P": 0.0}}}, "sites": {"on the Mo site": {"solution energy, eV": {"against pure Mo": {"r²SCAN": 0.82, "PBEsol": 0.88, "RPBE": 0.86, "optB86b-vdW": 0.88}, "Mo-rich": {"r²SCAN": 0.82, "PBEsol": 0.88, "RPBE": 0.86, "optB86b-vdW": 0.88}, "P-rich": {"r²SCAN": -0.6, "PBEsol": -0.64, "RPBE": -0.4, "optB86b-vdW": -0.49}}, "agreement": "r²SCAN, PBEsol, RPBE and optB86b-vdW put its value against pure Mo from 0.82 to 0.88 eV, a spread of 7% of r²SCAN's value.", "in r²SCAN": {"guest's nearest atoms' distances, Å": {"P": [2.44, 2.44, 2.45, 2.45, 2.45, 2.45], "Mo": [3.17, 3.17]}, "guest's Bader charge, e": 0.38, "guest's Bader volume, Å³": 15.5, "guest's moment, μB": 0.0, "relaxation volume, Å³": -1.3, "those distances in the perfect crystal, Å": {"P": [2.45, 2.45, 2.45, 2.45, 2.45, 2.45], "Mo": [3.18, 3.18]}, "guest's distance from the site, Å": 0.0, "largest move of a host atom, Å": 0.02, "strain energy of the fixed cell, eV": 0.0, "atoms around the guest (x y z from it, Å)": "P 1.61 -0.93 1.58; P 1.61 -0.93 -1.58; P 0.00 1.87 1.58; P -1.62 -0.93 1.58; P 0.00 1.87 -1.58; P -1.62 -0.93 -1.58; Mo 0.00 0.00 3.17; Mo 0.00 0.00 -3.17; Mo 3.23 0.00 0.00; Mo 1.61 -2.80 0.00; Mo -1.62 2.80 0.00; Mo 1.62 2.80 0.00; Mo -3.23 0.00 0.00; Mo -1.61 -2.80 0.00"}}, "added, as an interstitial": {"solution energy, eV": {"r²SCAN": 7.49, "PBEsol": 7.64, "RPBE": 7.15, "optB86b-vdW": 7.39}, "agreement": "r²SCAN, PBEsol, RPBE and optB86b-vdW put it from 7.15 to 7.64 eV, a spread of 7% of r²SCAN's value.", "in r²SCAN": {"form": "The guest lies off the sites, 1.76 Å from the nearest.", "guest's nearest atoms' distances, Å": {"P": [2.18, 2.19, 2.25], "Mo": [2.47, 2.47, 2.68, 2.68, 2.69, 2.69]}, "guest's Bader charge, e": -0.34, "guest's Bader volume, Å³": 14.7, "guest's moment, μB": 0.0, "relaxation volume, Å³": 24.9, "atoms around the guest (x y z from it, Å)": "P -2.07 0.67 0.00; P 2.07 0.70 0.00; P 0.03 -2.25 0.00; Mo 0.04 1.81 1.68; Mo 0.04 1.81 -1.68; Mo -1.75 -1.23 -1.62; Mo -1.75 -1.23 1.62; Mo 1.78 -1.22 1.61; Mo 1.78 -1.22 -1.61", "strain energy of the fixed cell, eV": 0.24}}}, "compared": {"Mo-rich": {"lowest of these sites": {"r²SCAN": "Mo site", "PBEsol": "Mo site", "RPBE": "Mo site", "optB86b-vdW": "Mo site"}, "each route's highest saddle over the guest on its lowest site, eV": {"as an interstitial": {"r²SCAN": 7.42, "PBEsol": 7.47, "RPBE": 6.97, "optB86b-vdW": 7.19}, "by Mo vacancies": {"r²SCAN": 6.27, "PBEsol": 6.4, "RPBE": 5.78, "optB86b-vdW": 6.07}}, "lowest of these routes": {"r²SCAN": "by Mo vacancies", "PBEsol": "by Mo vacancies", "RPBE": "by Mo vacancies", "optB86b-vdW": "by Mo vacancies"}}, "P-rich": {"lowest of these sites": {"r²SCAN": "Mo site", "PBEsol": "Mo site", "RPBE": "Mo site", "optB86b-vdW": "Mo site"}, "each route's highest saddle over the guest on its lowest site, eV": {"as an interstitial": {"r²SCAN": 8.83, "PBEsol": 9.0, "RPBE": 8.22, "optB86b-vdW": 8.56}, "by Mo vacancies": {"r²SCAN": 4.86, "PBEsol": 4.88, "RPBE": 4.53, "optB86b-vdW": 4.69}}, "lowest of these routes": {"r²SCAN": "by Mo vacancies", "PBEsol": "by Mo vacancies", "RPBE": "by Mo vacancies", "optB86b-vdW": "by Mo vacancies"}}}, "run_times": ["r²SCAN relaxation of the perfect supercell, in our DFT code (128 atoms): 72 s on 16 vCPUs (AMD EPYC).", "r²SCAN single points at the full cutoff, on the fine mesh with a search for lower electronic states, and on the coarse mesh, in our DFT code (128 atoms): 1,116 s on 16 vCPUs (Intel Xeon).", "single points in PBEsol, RPBE, optB86b-vdW, in our DFT code (128 atoms): 131 s on 8 vCPUs (AMD EPYC).", "relaxations of a reference crystal or molecule in each functional, in our DFT code, 8 runs (1 to 8 atoms): 5 to 62 s each on 8 vCPUs (AMD EPYC).", "a search for single sites' forms with the learned potential PET-OMat-S 1.0, which only proposes structures (128 atoms): 71 s on 4 vCPUs (AMD EPYC).", "r²SCAN relaxations of one site, in our DFT code (128 atoms): 250 s on 8 vCPUs (AMD EPYC 9755).", "r²SCAN single points at the full cutoff, on the fine mesh with a search for lower electronic states, and on the coarse mesh, in our DFT code, 6 runs (128 to 129 atoms): 36 to 51 s each on one H100.", "single points in PBEsol, RPBE, optB86b-vdW, in our DFT code, 2 runs (128 to 129 atoms): 13 to 28 s each on one H100.", "a search for forms and paths with the learned potential PET-OMat-S 1.0, which only proposes structures (129 atoms): 629 s on 8 vCPUs (Intel Xeon).", "a stretch of the search for the lowest path, which is many r²SCAN relaxations and elastic bands, in our DFT code (129 atoms): 967 s on one H100."]}